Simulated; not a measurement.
{"formula": "BaZrF6", "space_group": "P2_1/c", "property": "band gap under pressure", "method": {"name": "r²SCAN, from cells of slightly less and more volume with the shape and atoms relaxed, at 0 K", "program": "dft", "known_error": "In our tests of r²SCAN on nine mostly stiff crystals without moments, the gap's dE/d ln V was on average 1.0 eV from the measured one and its dE/dP 7 meV per GPa, though a soft crystal's error per GPa can be many times that."}, "notes": ["The remaining notes are on the crystal's structure and ground state.", "The gap of a halide in r²SCAN is typically 25 to 35% too narrow, by our tests."], "caution": "Some of these results are doubtful; see the notes after them.", "values": {"gap_slope_with_pressure_meV_per_GPa": -20.4, "gap_slope_with_log_volume_eV": 1.06, "least_direct_gap_slope_with_log_volume_eV": 0.26, "hydrostatic_bulk_modulus_GPa": 51.8}, "structure": {"cell": {"a": 6.527, "b": 9.502, "c": 9.199, "beta": 127.25}, "sites": [["Ba", "4e", 0.0892, 0.181, 0.3618], ["Zr", "4e", 0.3802, 0.5362, 0.6355], ["F", "4e", 0.0485, 0.0316, 0.8855], ["F", "4e", 0.1803, 0.719, 0.5302], ["F", "4e", 0.228, 0.04, 0.6777], ["F", "4e", 0.3371, 0.1551, 0.2106], ["F", "4e", 0.426, 0.6041, 0.8595], ["F", "4e", 0.483, 0.6234, 0.4707]], "relaxed_in": "r²SCAN", "starting_structure": "a measured one from the Crystallography Open Database"}, "ground_state": {"method": "r²SCAN", "program": "dft", "energy_above_hull_meV_per_atom": 0, "band_gap_eV": 7.26, "magnetic_order": "none"}, "notes_on_the_results": {"notes": ["With 2% less and more volume (steps of 0.02 in ln V), and the shape and atoms relaxed, the pressure changes by +1.10 and −0.97 GPa, which is a bulk modulus of 51.8 GPa. Each 1% of volume changes a by 0.42%, b by 0.44% and c by 0.17%, and the angles too.", "The r²SCAN gap changes by −22 meV when squeezed and by +20 meV when stretched, so dE/d ln V is 1.06 eV and dE/dP is −20.4 meV per GPa.", "The least direct gap changes by −7 meV when squeezed and by +4 meV when stretched, so its dE/d ln V is 0.26 eV and its dE/dP is −5.1 meV per GPa.", "A slope of under 1 eV in the volume is within the method's error, so even its sign is unsure."]}, "run_times": {"this_property": ["r²SCAN relaxation in a fixed cell, 7 runs (32 atoms, 90 k-points): from 24 s (3 steps) to 66 s (5 steps) on 16 vCPUs (AMD EPYC), summing to 4.8 min.", "r²SCAN single point with band energies, 3 runs (32 atoms, 24 k-points, bands at 29 k-points): 12 to 14 s each on 16 vCPUs (AMD EPYC), summing to 39 s.", "Together these used 87 vCPU-minutes."]}}